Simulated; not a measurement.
{"title": "Rh dissolved in Ti₂N", "series": ["Guests in Ti₂N, between the sites", "Guests in Ti₂N, on the N site", "Guests in Ti₂N, on the Ti site", "Rh in conducting nitrides, between the sites", "Rh in conducting nitrides, on a metal's site", "Rh in conducting nitrides, on a non-metal's site"], "method": "Plane-wave PAW DFT in our DFT code, in a neutral periodic cell of the ideal crystal, of fixed size, at 0 K, with no zero-point energy or spin–orbit coupling. The learned potential PET-MAD-S 1.6 proposed starting structures, and gives none of the values. r²SCAN relaxed them with quicker settings: a 2×2×2 k-mesh, a smearing of 0.2 eV, coarser grids, larger cores for a host's late metals, and plane waves that fade out around 390 eV. r²SCAN's energies are single points at those structures, on a 6×6×6 mesh (interpolated from a coarser one) with that cutoff at 510 eV and a search for lower electronic and magnetic states, and are extrapolated from a smearing of 0.1 eV to none. PBEsol, RPBE and optB86b-vdW gave single points on the coarse mesh, with spin only where r²SCAN has moments and with those structures stretched to each one's own lattice, and take r²SCAN's correction for the mesh. As a second code, VASP repeated r²SCAN's single points on the coarse mesh, at 600 eV and with its own PAW datasets, and takes the same correction. It's left out where its run seems to have lost the guest's moment, or didn't converge.", "definitions": "A solution energy is that of putting one guest atom in the crystal, and is positive where that costs energy. The guest comes from face-centred cubic Rh. A removed host atom goes to a reservoir at either of two limits. Each is where the host meets that pure element (hexagonal close-packed Ti; N₂ gas) or, if that comes first, where the other element's vacancies cost nothing. Each method has its own limits, which are named as in r²SCAN. These are outer bounds, which ignore antisites, the host's other compounds and any that the guest would form. A relaxation volume is by how much the defect would swell the crystal at a fixed shape (which the bulk modulus also assumes), from the cell's pressure. The strain energy is roughly what that swelling would take off the solution energy, and hasn't been taken off. A route's highest saddle includes the making of any vacancy, and so is its activation energy in equilibrium, along its easiest direction. Routes and sites that aren't listed aren't compared, and may be lower.", "known_errors": "These solution energies haven't been checked against measurements. Interstitials' barriers in compounds haven't been checked against measurements. In compounds, activation energies were on average 51% off the measured ones, and 9 of 10 were too high. That misses our mark for the values. In tests, a final mesh 1.6 times as dense moved 9 solution energies by 0.03 eV on average (0.9% of their size, and 0.06 eV at most). Cells of twice the size moved 15 solution energies by 0.05 eV on average (1.4% of their size, and 0.19 eV at most). VASP in our DFT code's place moved 9 solution energies by 0.01 eV on average (0.3% of their size, and 0.03 eV at most).", "host": {"name": "Ti₂N", "structure": "anti-rutile", "space_group": "P4_2/mnm (136)", "r²SCAN lattice constants, Å": [4.935, 4.935, 3.023], "r²SCAN bulk modulus, GPa": 217, "supercell": "96 sites, at least 11.57 Å from their images", "formation energy, eV per atom": {"r²SCAN": -1.47, "PBEsol": -1.47, "RPBE": -1.18, "optB86b-vdW": -1.45, "r²SCAN in VASP": -1.47}, "r²SCAN chemical potentials, in eV from the pure elements'": {"Ti-rich": {"Ti": 0.0, "N": -4.4}, "N-rich": {"Ti": -2.2, "N": 0.0}}}, "sites": {"on the Ti site": {"solution energy, eV": {"against pure Ti": {"r²SCAN": 2.11, "PBEsol": 2.08, "RPBE": 1.95, "optB86b-vdW": 2.04, "r²SCAN in VASP": 2.1}, "Ti-rich": {"r²SCAN": 2.11, "PBEsol": 2.08, "RPBE": 1.95, "optB86b-vdW": 2.04, "r²SCAN in VASP": 2.1}, "N-rich": {"r²SCAN": -0.1, "PBEsol": -0.13, "RPBE": 0.17, "optB86b-vdW": -0.13, "r²SCAN in VASP": -0.11}}, "agreement": "r²SCAN, PBEsol, RPBE and optB86b-vdW put its value against pure Ti from 1.95 to 2.11 eV, a spread of 8% of r²SCAN's value.", "in r²SCAN": {"guest's nearest atoms' distances, Å": {"N": [2.05, 2.17, 2.17]}, "guest's moment, μB": 0.0, "relaxation volume, Å³": -1.1, "those distances in the perfect crystal, Å": {"N": [2.07, 2.07, 2.07]}, "guest's distance from the site, Å": 0.07, "largest move of a host atom, Å": 0.06, "strain energy of the fixed cell, eV": 0.0, "atoms around the guest (x y z from it, Å)": "N -1.45 -1.45 0.00; N 1.09 1.09 -1.53; N 1.09 1.09 1.53; Ti -0.40 -2.41 -1.50; Ti -2.41 -0.40 -1.50; Ti -0.40 -2.41 1.50; Ti -2.41 -0.40 1.50; Ti 2.03 2.03 0.00; Ti 2.51 -0.41 -1.52; Ti 2.51 -0.41 1.52; Ti -0.41 2.51 -1.52; Ti -0.41 2.51 1.52; Ti 0.06 0.06 -3.03; Ti 0.06 0.06 3.03"}}, "on the N site": {"solution energy, eV": {"against pure N": {"r²SCAN": 6.83, "PBEsol": 7.14, "RPBE": 6.0, "optB86b-vdW": 6.94, "r²SCAN in VASP": 6.83}, "Ti-rich": {"r²SCAN": 2.43, "PBEsol": 2.72, "RPBE": 2.45, "optB86b-vdW": 2.59, "r²SCAN in VASP": 2.4}, "N-rich": {"r²SCAN": 6.83, "PBEsol": 7.14, "RPBE": 6.0, "optB86b-vdW": 6.94, "r²SCAN in VASP": 6.83}}, "agreement": "r²SCAN, PBEsol, RPBE and optB86b-vdW put its value against pure N from 6.00 to 7.14 eV, a spread of 17% of r²SCAN's value.", "in r²SCAN": {"guest's nearest atoms' distances, Å": {"Ti": [2.24, 2.24, 2.31, 2.31, 2.51, 2.51]}, "guest's moment, μB": 0.0, "relaxation volume, Å³": 19.5, "those distances in the perfect crystal, Å": {"Ti": [2.07, 2.07, 2.07, 2.07, 2.07, 2.07]}, "guest's distance from the site, Å": 0.43, "largest move of a host atom, Å": 0.44, "strain energy of the fixed cell, eV": 0.22, "atoms around the guest (x y z from it, Å)": "Ti 0.82 -0.82 -1.92; Ti 0.82 -0.82 1.92; Ti 1.21 1.96 0.00; Ti -1.96 -1.21 0.00; Ti -1.34 1.34 -1.64; Ti -1.34 1.34 1.64; N -0.32 0.31 -3.14; N -0.32 0.31 3.14; Ti 3.12 -1.16 0.00; Ti 1.15 -3.12 0.00; N 2.21 -2.21 -1.53; N 2.21 -2.21 1.53"}}, "added, as an interstitial": {"solution energy, eV": {"r²SCAN": 3.57, "PBEsol": 3.66, "RPBE": 3.51, "optB86b-vdW": 3.44, "r²SCAN in VASP": 3.55}, "agreement": "r²SCAN, PBEsol, RPBE and optB86b-vdW put it from 3.44 to 3.66 eV, a spread of 6% of r²SCAN's value.", "in r²SCAN": {"form": "The guest lies off the sites, 1.9 Å from the nearest.", "guest's nearest atoms' distances, Å": {"Ti": [2.27, 2.27, 2.28, 2.29, 2.82, 2.83, 2.85, 2.85], "N": [2.64, 2.64, 2.68, 2.69]}, "guest's moment, μB": 0.0, "relaxation volume, Å³": 14.3, "atoms around the guest (x y z from it, Å)": "Ti 1.21 1.73 -0.84; Ti 1.71 -1.26 0.83; Ti -1.76 1.20 0.82; Ti -1.25 -1.74 -0.82; N 2.53 -0.01 -0.75; N -0.03 2.53 0.75; N -0.02 -2.57 0.75; N -2.58 -0.02 -0.75; Ti 0.95 1.42 2.24; Ti 1.41 -0.99 -2.24; Ti -1.47 0.95 -2.24; Ti -1.00 -1.46 2.24; N 2.47 -0.03 2.27; N -0.02 2.48 -2.28; N -0.03 -2.51 -2.27; N -2.52 -0.01 2.27", "strain energy of the fixed cell, eV": 0.12}}}, "compared": {"Ti-rich": {"lowest of these sites": {"r²SCAN": "Ti site", "PBEsol": "Ti site", "RPBE": "Ti site", "optB86b-vdW": "Ti site", "r²SCAN in VASP": "Ti site"}, "each route's highest saddle over the guest on its lowest site, eV": {"as an interstitial": {"r²SCAN": 1.84, "PBEsol": 1.94, "RPBE": 1.93, "optB86b-vdW": 1.76, "r²SCAN in VASP": 1.83}, "by Ti vacancies": {"r²SCAN": 5.62, "PBEsol": 5.85, "RPBE": 5.11, "optB86b-vdW": 5.62, "r²SCAN in VASP": 5.62}}, "lowest of these routes": {"r²SCAN": "as an interstitial", "PBEsol": "as an interstitial", "RPBE": "as an interstitial", "optB86b-vdW": "as an interstitial", "r²SCAN in VASP": "as an interstitial"}}, "N-rich": {"lowest of these sites": {"r²SCAN": "Ti site", "PBEsol": "Ti site", "RPBE": "Ti site", "optB86b-vdW": "Ti site", "r²SCAN in VASP": "Ti site"}, "each route's highest saddle over the guest on its lowest site, eV": {"as an interstitial": {"r²SCAN": 4.04, "PBEsol": 4.15, "RPBE": 3.7, "optB86b-vdW": 3.93, "r²SCAN in VASP": 4.04}, "by Ti vacancies": {"r²SCAN": 3.42, "PBEsol": 3.64, "RPBE": 3.34, "optB86b-vdW": 3.44, "r²SCAN in VASP": 3.41}}, "lowest of these routes": {"r²SCAN": "by Ti vacancies", "PBEsol": "by Ti vacancies", "RPBE": "by Ti vacancies", "optB86b-vdW": "by Ti vacancies", "r²SCAN in VASP": "by Ti vacancies"}}}, "run_times": ["r²SCAN relaxation of the perfect supercell, in our DFT code (96 atoms): 59 s on 16 vCPUs (AMD EPYC).", "r²SCAN single points at the full cutoff, on the fine mesh with a search for lower electronic states, and on the coarse mesh, in our DFT code (96 atoms): 1,086 s on 16 vCPUs (Intel Xeon).", "single points in PBEsol, RPBE, optB86b-vdW, in our DFT code (96 atoms): 85 s on 8 vCPUs (AMD EPYC).", "relaxations of a reference crystal or molecule in each functional, in our DFT code, 8 runs (1 to 6 atoms): 7 to 43 s each on 8 vCPUs (AMD EPYC).", "a search for single sites' forms with the learned potential PET-MAD-S 1.6, which only proposes structures, 2 runs (96 atoms): 70 to 80 s each on 4 vCPUs (AMD EPYC).", "r²SCAN relaxations of one site, in our DFT code, 2 runs (96 atoms): 192 to 267 s each on 8 vCPUs (AMD EPYC 9755).", "r²SCAN single points at the full cutoff, on the fine mesh with a search for lower electronic states, and on the coarse mesh, in our DFT code, 6 runs (96 to 97 atoms): 28 to 38 s each on one H100.", "single points in PBEsol, RPBE, optB86b-vdW, in our DFT code, 3 runs (96 to 97 atoms): 10 to 22 s each on one H100.", "a search for forms and paths with the learned potential PET-MAD-S 1.6, which only proposes structures (97 atoms): 979 s on 8 vCPUs (Intel Xeon).", "a stretch of the search for the lowest path, which is many r²SCAN relaxations and elastic bands, in our DFT code (97 atoms): 456 s on one H100."]}